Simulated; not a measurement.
{"formula": "As16Te3", "space_group": "R-3m", "property": "band gap", "method": {"name": "HSE06, without phonons or spin–orbit coupling, but for the values that name the coupling", "program": "dft", "known_error": "In our tests HSE06 closed several narrow gaps, of up to 0.3 eV, and an optical one of 0.75 eV. A zero can also be false where the real crystal has a lower symmetry."}, "notes": ["The calculation keeps the crystal's symmetry, so it could miss a gap that needs orbitals or charges to order, or atoms to pair."], "structure": {"cell": {"a": 3.826, "c": 105.458}, "sites": [["As", "6c", 0, 0, 0.0619], ["As", "6c", 0, 0, 0.1067], ["As", "6c", 0, 0, 0.1607], ["As", "6c", 0, 0, 0.2055], ["As", "6c", 0, 0, 0.2594], ["As", "6c", 0, 0, 0.315], ["As", "6c", 0, 0, 0.4282], ["As", "6c", 0, 0, 0.473], ["Te", "3a", 0, 0, 0], ["Te", "6c", 0, 0, 0.3675]], "relaxed_in": "r²SCAN+rVV10", "starting_structure": "a guess, made by putting other elements into another crystal's structure, and relaxing or resizing it with learned potentials"}, "values": {"band_gap_eV": 0.0, "band_gap_with_spin_orbit_eV": 0.0}, "ground_state": {"method": "r²SCAN+rVV10", "program": "dft", "energy_above_hull_meV_per_atom": 31, "band_gap_eV": 0.0, "band_gap_with_spin_orbit_eV": 0.0, "magnetic_order": "none"}, "notes_on_the_results": {"notes": ["The valence and conduction bands overlap, by at least 0.45 eV.", "When HSE06 is made self-consistent with spin–orbit coupling, any gap is still under 0.05 eV."]}, "run_times": {"this_property": ["HSE06 single point with band energies (19 atoms, 49 k-points, bands at 9 k-points): 1.9 min on 16 vCPUs (AMD EPYC).", "HSE06+SOC single point with band energies (19 atoms, 49 k-points, bands at 2 k-points): 20 min on 8 vCPUs (AMD EPYC).", "Together these used 3.2 vCPU-hours."]}}